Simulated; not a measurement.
{"formula": "SrSn2S4", "space_group": "Pnma", "property": "band gap under pressure", "method": {"name": "r²SCAN+rVV10, from cells of slightly less and more volume with the shape and atoms relaxed, at 0 K", "program": "dft", "known_error": "In our tests of r²SCAN on nine mostly stiff crystals without moments, the gap's dE/d ln V was on average 1.0 eV from the measured one and its dE/dP 7 meV per GPa, though a soft crystal's error per GPa can be many times that."}, "notes": ["The slopes leave out spin–orbit coupling, which can change them.", "The remaining notes are on the crystal's structure and ground state.", "The gap in r²SCAN+rVV10 is typically 20 to 30% too narrow, by our tests."], "values": {"gap_slope_with_pressure_meV_per_GPa": -80.2, "gap_slope_with_log_volume_eV": 3.12, "least_direct_gap_slope_with_log_volume_eV": 2.77, "hydrostatic_bulk_modulus_GPa": 38.9}, "structure": {"cell": {"a": 14.498, "b": 8.43, "c": 6.68}, "sites": [["Sr", "4c", 0.2281, 0.25, 0.4845], ["Sn", "4a", 0, 0, 0], ["Sn", "4c", 0.41, 0.25, 0.9112], ["S", "4c", 0.0621, 0.25, 0.7359], ["S", "4c", 0.4101, 0.25, 0.267], ["S", "8d", 0.1644, 0.5283, 0.2504]], "relaxed_in": "r²SCAN+rVV10", "starting_structure": "a calculated one from the Alexandria database"}, "ground_state": {"method": "r²SCAN+rVV10", "program": "dft", "energy_above_hull_meV_per_atom": 83, "band_gap_eV": 1.53, "band_gap_with_spin_orbit_eV": 1.53, "magnetic_order": "none"}, "notes_on_the_results": {"notes": ["With 2% less and more volume (steps of 0.02 in ln V), and the shape and atoms relaxed, the pressure changes by +0.80 and −0.75 GPa, which is a bulk modulus of 38.9 GPa. Each 1% of volume changes a by 0.53%, b by 0.30% and c by 0.16%.", "The r²SCAN+rVV10 gap changes by −65 meV when squeezed and by +60 meV when stretched, so dE/d ln V is 3.12 eV and dE/dP is −80.2 meV per GPa.", "The least direct gap changes by −58 meV when squeezed and by +53 meV when stretched, so its dE/d ln V is 2.77 eV and its dE/dP is −71.2 meV per GPa."]}, "run_times": {"this_property": ["r²SCAN+rVV10 relaxation in a fixed cell, 8 runs (28 atoms, 48 k-points): from 17 s (3 steps) to 72 s (5 steps) on 16 vCPUs, summing to 5.8 min.", "r²SCAN+rVV10 single point with band energies, 3 runs (28 atoms, 12 k-points, bands at 36 k-points): 11 to 41 s each on 16 vCPUs, summing to 63 s.", "Together these used 1.8 vCPU-hours."]}}